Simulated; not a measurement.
{"formula": "Ca3Si2O7", "space_group": "P2_1/c", "property": "quasiparticle band gap", "method": {"name": "G₀W₀ from r²SCAN, without phonons or spin–orbit coupling", "program": "dft", "known_error": "In our tests on 11 crystals to which it gave over 7 eV, G₀W₀ from r²SCAN missed the measured band gap by 0.45 eV on average and by up to 0.9, and was too wide in all five oxides and too narrow in three of four fluorides."}, "notes": ["Excitons absorb light below this gap: by some tens of meV in a covalent semiconductor, by up to several tenths of an eV in an oxide, and by 1 to 4 eV where molecular ions or separate groups, such as NO₂⁻ or VO₄³⁻, hold them.", "The DFT code gives the quasiparticle levels, and our own scripts extrapolate them in plane waves and k-points and interpolate them onto a denser mesh of k-points.", "Coordinates of k are in the reciprocal axes of the conventional cell."], "caution": "Some of these results are doubtful; see the notes after them.", "structure": {"cell": {"a": 7.858, "b": 8.89, "c": 10.559, "beta": 119.5}, "sites": [["Ca", "4e", 0.2094, 0.0751, 0.1684], ["Ca", "4e", 0.2849, 0.093, 0.8412], ["Ca", "4e", 0.2896, 0.5587, 0.0089], ["Si", "4e", 0.016, 0.2155, 0.4102], ["Si", "4e", 0.4325, 0.734, 0.296], ["O", "4e", 0.0266, 0.1036, 0.9015], ["O", "4e", 0.0671, 0.1629, 0.5729], ["O", "4e", 0.1567, 0.1415, 0.3568], ["O", "4e", 0.21, 0.6543, 0.2029], ["O", "4e", 0.4214, 0.602, 0.8571], ["O", "4e", 0.451, 0.1021, 0.089], ["O", "4e", 0.4924, 0.2392, 0.3217]], "relaxed_in": "r²SCAN", "starting_structure": "a measured one from the Crystallography Open Database"}, "values": {"band_gap_eV": 7.42, "gap_type": "direct, or nearly so", "valence_top_at": "Γ", "conduction_bottom_at": "Γ", "least_direct_gap_eV": 7.42, "numerical_error_eV": 0.1, "quasiparticle_weight_at_valence_top": 0.8, "quasiparticle_weight_at_conduction_bottom": 0.87, "gap_between_the_same_states_in_r²SCAN_eV": 5.09, "gap_between_the_same_states_with_bare_exchange_eV": 14.3}, "ground_state": {"method": "r²SCAN", "program": "dft", "energy_above_hull_meV_per_atom": 5, "band_gap_eV": 5.09, "magnetic_order": "none"}, "notes_on_the_results": {"notes": ["Those differ slightly, which adds to the error of any difference between the runs, and can by itself fail a check.", "Other k-points, in another valley or along a flat band, lie so near an edge in energy that whether the gap is direct is too close to tell. Taken at face value, the valence band is 0.03 eV lower at a point near k = (0.3, 0, 0) than at Γ.", "On 8 k-points, with the screening and the empty bands cut off at 100 eV, G₀W₀'s gap is an unconverged 6.78 eV. Extrapolating the mesh, from 4 and 8 points, changes that by −0.01 eV. Extrapolating the basis, by runs with harder PAW files and cutoffs of up to 260 eV on a coarser mesh, and by a remainder that is fitted to higher cutoffs in small cells, changes it by +0.65 eV. The numerical error is about ±0.10 eV, mostly from the basis."]}, "run_times": {"this_property": ["G₀W₀@r²SCAN quasiparticle energies with their ground state (48 atoms, 4 k-points, 1,618 bands, 100 eV screening cutoff): 35 s on 16 vCPUs (AMD EPYC).", "G₀W₀@r²SCAN quasiparticle energies with their ground state (48 atoms, 8 k-points, 1,618 bands, 100 eV screening cutoff): 47 s on 60 vCPUs (Intel Xeon).", "G₀W₀@r²SCAN quasiparticle energies with their ground state (48 atoms, 1 k-point, 1,618 bands, 100 eV screening cutoff): 26 s on 4 vCPUs (AMD EPYC).", "G₀W₀@r²SCAN quasiparticle energies with their ground state, 2 runs (48 atoms, 1 k-point): 1.9 min (1,729 bands, 105 eV screening cutoff) and 7.6 min (3,250 bands, 165 eV screening cutoff) on 16 vCPUs (AMD EPYC).", "G₀W₀@r²SCAN quasiparticle energies with their ground state (48 atoms, 1 k-point, 6,272 bands, 260 eV screening cutoff): 18 min on 60 vCPUs (Intel Xeon).", "r²SCAN single point with band energies (48 atoms, 16 k-points, bands at 3 k-points): 34 s on 4 vCPUs (Intel Xeon 6975P-C).", "Together these used 21 vCPU-hours."]}}